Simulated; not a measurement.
{"formula": "Mn2Sn3O8", "space_group": "C2/m", "property": "magnetocrystalline anisotropy and orbital moments", "method": {"name": "r²SCAN with spin–orbit coupling, in the projected form, by second variation", "program": "dft", "known_error": "On insulators with first-row d³ or high-spin d⁵ ions in our tests, it missed the measured anisotropy by up to 0.35 meV per magnetic atom. On eight of those in the DFT code, second variation missed by up to 0.13 meV, which was half of that crystal's measured value, and gave the wrong sign for one with a tiny anisotropy. r²SCAN has no unique form for spins that can tilt. On 60 random magnets with small cells, in the DFT code but with older PAW data and coarser k-meshes, the spin–orbit part in its multicollinear form, which we trust less, differed from the projected form's by a median of 21%, and had the other sign for 6. In the projected form, second variation came within 10% of self-consistent runs for 56 of the 58 of those that had both."}, "notes": ["These values belong to the calculated collinear order, which may well not be the real one, and another order would have others.", "The anisotropy is for 0 K, and includes the dipolar energy.", "An element's sites are numbered as they come in the structure.", "The remaining notes are on the crystal's structure and ground state.", "In our tests on oxides of divalent Mn or Ni, the gap in r²SCAN with a U was mostly too narrow, by up to 1.8 eV.", "r²SCAN+U can choose the wrong magnetic order, or give one to a crystal that really has none."], "structure": {"cell": {"a": 10.344, "b": 6.214, "c": 5.384, "beta": 102.25}, "sites": [["Mn", "4i", 0.2951, 0, 0.9089], ["Sn", "2a", 0, 0, 0], ["Sn", "4h", 0, 0.257, 0.5], ["O", "4i", 0.1016, 0, 0.3716], ["O", "4i", 0.3953, 0, 0.6162], ["O", "8j", 0.1187, 0.2252, 0.8676]], "relaxed_in": "r²SCAN+U (U = 1.7 eV on Mn)", "starting_structure": "a calculated one from the Alexandria database"}, "values": {"anisotropy_constant_MJ_per_m3": 0.091, "anisotropy_energy_meV_per_magnetic_atom": 0.048, "easy_axis": "b", "hard_axis": "[0.04 0 1]", "direction_is_clear_of_the_known_error": false}, "ground_state": {"method": "r²SCAN+U", "program": "dft", "energy_above_hull_meV_per_atom": 57, "magnetic_order": "antiferromagnetic"}, "notes_on_the_results": {"notes": ["In the calculated order, spins are parallel out to 4.14 Å, and opposed in all of the Mn–Mn pairs at 5.31 Å and in all at 5.38 Å. The real crystal's pattern can be another.", "Spin–orbit coupling is added to the collinear state by second variation. In r²SCAN the spin moments within atomic spheres are Mn ±4.11, O2 ±0.03, O3 ±0.05 μB. This calculation leaves out the U, so its moments and gap differ from the ground state's. Without spin–orbit coupling, and on a rough k-mesh, the gap is about 0.7 eV.", "The easiest direction comes out as b. Spins along [401] cost 0.048 meV per magnetic atom more, and along [0.04 0 1], the hardest, 0.178. The barrier between the first two is K = 0.091 MJ/m³. K is less than semilocal functionals usually miss by in an insulator, so which direction is easier isn't settled.", "In meV per magnetic atom, the energy along [401] less that along b is made of +0.0127 from spin–orbit coupling in second variation and +0.0352 from the dipolar fields between the atoms (without a sample's shape). Half the change in each element's spin–orbit energy is Mn +0.0065, Sn +0.0049, O +0.0014. That splits what two elements cause together equally between them, and would add up to the first part if second order were exact.", "Orbital moments projected on orthogonalised (Löwdin) atomic orbitals are all under 0.002 μB.", "The dipolar part is summed over the spin density of the run without spin–orbit coupling. It leaves out each atom's field on itself, taking an atom to be all the points that lie nearest to it. With touching spheres as the atoms, it would be +0.0326 meV per magnetic atom, in place of +0.0352.", "In its projected form, r²SCAN sees the spin density only along the direction that is being tested, so a tilt of the spins away from that direction has no exchange field.", "The finest k-mesh has 400 points, with a smearing of 0.05 eV. The directions are compared by their free energies at that smearing. The PAW data and the cutoff, of 594 eV, are the defaults of the DFT code."]}, "run_times": {"this_property": ["r²SCAN single point, 2 runs (26 atoms, spin-polarised): 23 s (36 k-points) and 27 s (50 k-points) on 4 vCPUs (Intel Xeon).", "NumPy and SciPy, dipolar sum over the spin density: 18 s on 4 vCPUs (Intel Xeon).", "r²SCAN single point with force-theorem magnetic anisotropy, continued from the converged state, 2 runs (26 atoms, 50 k-points, spin-polarised): 2.0 min and 6.5 min (400-point k-mesh for the non-self-consistent bands) on 4 vCPUs (Intel Xeon).", "Together these used 38 vCPU-minutes."]}}